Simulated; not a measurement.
{"material": "amorphous Zr₀.₇Ti₀.₃O₁.₇₁N₀.₁₉ on 4H-SiC", "family": "amorphous insulators on GaN and silicon carbide", "design": {"channel": "4H-SiC", "host": "Zr", "guest": "Ti", "share": 0.3, "nitrogen": 0.1}, "what": "one cell of amorphous Zr₀.₇Ti₀.₃O₁.₇₁N₀.₁₉", "formula": "Ti10Zr24N6O59", "method": "Quenched from the melt with the learned potential PET-MAD, which also gave the vibrations, and relaxed with its cell in r²SCAN (our DFT code). The gap with vibrations is from one snapshot, so its difference from the gap at rest is noisy. A gap is at Γ. It passes over one filled level for every 20 anions, and up to as many empty ones that are spread over fewer than ten atoms. The optical permittivity is from r²SCAN in VASP.", "check_against_measurements": {"summary": "Barriers for holes were compared with 18 photoemission values from three groups, mostly of simple oxides on GaN. A change of insulator within one group's values was 0.63 eV off, against 1.03 eV for predicting no change, but among the metal oxides alone it was hardly better than predicting no change. Barriers for electrons failed the same check (1.6 eV off, no better than no change), and oxynitrides, the interface's own dipole and the other properties are unchecked.", "properties": {"barrier for holes": {"bar": "missed, with an error in a change of 0.63 eV, where 0.5 was allowed and predicting no change gives 1.03", "least_change_taken_as_resolved": "0.65 eV"}}, "failed": {"barrier for electrons": "an error in a change of 1.63 eV, against a bar of 0.50 and 1.60 for predicting no change"}}, "known_limit": "Against 12 measured cases on GaN and SiC, ten of this method's conduction edges were within about 0.8 eV, as often high as low. MgO's was about 3 eV too low, and that of an oxide of Al and Ti 1.5 eV too high. So a change in the barrier for electrons between insulators was no better than predicting none.", "caveats": ["By our own rule, a cell is partly crystallised if its cations' strongest Bragg peak is over half a perfect crystal's. Glassy ones have 0.15 to 0.4 of it, and some lie between.", "The hybrid's gaps of these glasses can miss those of real films by about 2 eV either way. Silica's is 9.9 eV against a measured 8.9 (Afanas'ev and Stesmans, 2000), and MgO's barriers on GaN are 2.3 eV for holes and 0.1 for electrons, against a measured 1.2 and 2.8 (Supardan and colleagues, 2019)."], "quench_ps": 14.1, "partly_crystallised": false, "density_g_cm3": 4.87, "optical_permittivity_zz": 5.161, "gap_ev": {"r2scan": 3.167, "hse06": 4.201, "dielectric_dependent_pbe0": 4.468, "dielectric_dependent_pbe0_with_vibrations": 4.182}, "cations": {"Ti": {"anions_around": 5.6, "median_bond_angstrom": 1.95}, "Zr": {"anions_around": 6.875, "median_bond_angstrom": 2.168}}, "largest_force_left_ev_angstrom": 0.028, "structure_from_learned_potential": {"lattice_angstrom": [[10.772, 0.0, 0.0], [0.0, 10.772, 0.0], [0.0, 0.0, 10.772]], "sites_fractional": [["Ti", 0.868, 0.0585, 0.5655], ["O", 0.4052, 0.2925, 0.7504], ["N", 0.8569, 0.5439, 0.4739], ["O", 0.5845, 0.7568, 0.9776], ["Zr", 0.6464, 0.9115, 0.6428], ["Zr", 0.848, 0.0916, 0.1519], ["Zr", 0.3569, 0.1835, 0.3414], ["Zr", 0.6017, 0.6132, 0.8319], ["O", 0.9879, 0.5338, 0.6691], ["O", 0.7672, 0.618, 0.7313], ["O", 0.9537, 0.1394, 0.7014], ["Zr", 0.0105, 0.7782, 0.1147], ["O", 0.4988, 0.5417, 0.6809], ["O", 0.4663, 0.5478, 0.946], ["O", 0.1267, 0.1531, 0.9665], ["Zr", 0.7811, 0.8504, 0.3368], ["Zr", 0.4077, 0.8343, 0.3627], ["N", 0.0371, 0.0385, 0.5005], ["Ti", 0.208, 0.2368, 0.0967], ["O", 0.7235, 0.7836, 0.5121], ["O", 0.2336, 0.0924, 0.1935], ["O", 0.7272, 0.9407, 0.1657], ["O", 0.5831, 0.056, 0.0219], ["O", 0.9577, 0.758, 0.4203], ["Zr", 0.4417, 0.3897, 0.0469], ["Ti", 0.1049, 0.1658, 0.5891], ["O", 0.6428, 0.351, 0.5406], ["O", 0.1369, 0.2892, 0.7581], ["Zr", 0.1756, 0.7353, 0.8412], ["Ti", 0.7169, 0.6855, 0.0813], ["Ti", 0.1429, 0.4486, 0.6787], ["O", 0.84, 0.6971, 0.2175], ["O", 0.2669, 0.736, 0.6728], ["O", 0.8457, 0.7953, 0.9958], ["Ti", 0.9509, 0.5933, 0.3392], ["Ti", 0.2858, 0.2074, 0.828], ["O", 0.1069, 0.5011, 0.3865], ["Zr", 0.5079, 0.9393, 0.8988], ["O", 0.4457, 0.1787, 0.5213], ["N", 0.7544, 0.5499, 0.9829], ["Zr", 0.2468, 0.9565, 0.0381], ["O", 0.5837, 0.8584, 0.318], ["O", 0.991, 0.7542, 0.7602], ["O", 0.5318, 0.1089, 0.3019], ["O", 0.0341, 0.3337, 0.5557], ["Zr", 0.8388, 0.3952, 0.5897], ["Zr", 0.4248, 0.6873, 0.0936], ["O", 0.3531, 0.0946, 0.937], ["O", 0.3255, 0.8608, 0.8891], ["N", 0.3041, 0.9928, 0.4178], ["O", 0.0009, 0.1585, 0.2494], ["O", 0.2464, 0.0936, 0.6777], ["Zr", 0.9091, 0.5481, 0.8548], ["O", 0.8518, 0.2525, 0.4613], ["O", 0.8645, 0.2571, 0.0392], ["Zr", 0.4553, 0.3759, 0.5871], ["Zr", 0.966, 0.2342, 0.8764], ["O", 0.3379, 0.5038, 0.16], ["O", 0.1304, 0.3587, 0.1784], ["O", 0.8985, 0.4384, 0.2533], ["O", 0.0865, 0.8783, 0.9552], ["N", 0.4197, 0.891, 0.126], ["O", 0.186, 0.5415, 0.8138], ["O", 0.2751, 0.4606, 0.5747], ["O", 0.465, 0.8649, 0.5487], ["O", 0.7413, 0.226, 0.2391], ["Zr", 0.2933, 0.5307, 0.3553], ["O", 0.5334, 0.7655, 0.7465], ["Ti", 0.5595, 0.9903, 0.1741], ["Ti", 0.4181, 0.6988, 0.6268], ["O", 0.8014, 0.029, 0.3852], ["Zr", 0.1492, 0.5139, 0.0451], ["N", 0.6926, 0.0827, 0.5807], ["Zr", 0.7688, 0.3833, 0.1201], ["O", 0.4025, 0.651, 0.4632], ["O", 0.5887, 0.6162, 0.1723], ["O", 0.8506, 0.3651, 0.7806], ["Zr", 0.8876, 0.7054, 0.5913], ["O", 0.6962, 0.9235, 0.8261], ["O", 0.2527, 0.6736, 0.009], ["Zr", 0.1071, 0.0106, 0.3207], ["O", 0.0757, 0.6193, 0.1903], ["O", 0.2738, 0.3424, 0.9651], ["O", 0.4862, 0.0121, 0.7248], ["O", 0.3721, 0.2614, 0.168], ["O", 0.8546, 0.9071, 0.6523], ["O", 0.014, 0.4123, 0.9484], ["O", 0.162, 0.8722, 0.191], ["Ti", 0.3796, 0.0295, 0.5832], ["O", 0.6088, 0.3331, 0.0493], ["O", 0.3268, 0.6993, 0.263], ["Zr", 0.8845, 0.9037, 0.8543], ["O", 0.8982, 0.0586, 0.9539], ["O", 0.0292, 0.6436, 0.9658], ["Zr", 0.6688, 0.1878, 0.4249], ["O", 0.4035, 0.3771, 0.3928], ["O", 0.9466, 0.9293, 0.2249], ["Zr", 0.0176, 0.3212, 0.3555], ["O", 0.1793, 0.2171, 0.4145]]}, "structure_after_r2scan": {"lattice_angstrom": [[10.668, 0.074, -0.233], [0.074, 10.916, -0.131], [-0.233, -0.131, 10.828]], "sites_fractional": [["Ti", 0.8716, 0.0369, 0.5764], ["O", 0.4139, 0.2914, 0.7594], ["N", 0.8441, 0.5405, 0.4557], ["O", 0.5901, 0.7666, 0.9635], ["Zr", 0.6389, 0.908, 0.6384], ["Zr", 0.836, 0.0706, 0.1267], ["Zr", 0.349, 0.1994, 0.3433], ["Zr", 0.6053, 0.6156, 0.8255], ["O", 0.9778, 0.5334, 0.6499], ["O", 0.761, 0.5938, 0.7146], ["O", 0.9593, 0.1292, 0.7048], ["Zr", 0.0247, 0.7779, 0.1257], ["O", 0.4917, 0.5477, 0.6693], ["O", 0.4861, 0.5439, 0.9453], ["O", 0.1312, 0.1571, 0.9678], ["Zr", 0.7782, 0.8406, 0.34], ["Zr", 0.4026, 0.8491, 0.3523], ["N", 0.0348, 0.0389, 0.4994], ["Ti", 0.2208, 0.2432, 0.0937], ["O", 0.7139, 0.774, 0.5119], ["O", 0.2333, 0.1048, 0.1957], ["O", 0.7208, 0.9035, 0.1654], ["O", 0.6136, 0.0497, 0.0245], ["O", 0.9554, 0.7497, 0.4294], ["Zr", 0.46, 0.397, 0.0599], ["Ti", 0.0989, 0.1638, 0.592], ["O", 0.6351, 0.3436, 0.5423], ["O", 0.1345, 0.2859, 0.7642], ["Zr", 0.1737, 0.7248, 0.8518], ["Ti", 0.7263, 0.711, 0.0751], ["Ti", 0.1248, 0.4354, 0.6758], ["O", 0.8609, 0.6957, 0.2121], ["O", 0.2647, 0.7278, 0.693], ["O", 0.8602, 0.8135, 0.0041], ["Ti", 0.9517, 0.5894, 0.3424], ["Ti", 0.2926, 0.213, 0.8276], ["O", 0.1004, 0.495, 0.3956], ["Zr", 0.5181, 0.9469, 0.8996], ["O", 0.4259, 0.1883, 0.5296], ["N", 0.7617, 0.5701, 0.9673], ["Zr", 0.2541, 0.9671, 0.0408], ["O", 0.5836, 0.8855, 0.3368], ["O", 0.9811, 0.733, 0.7719], ["O", 0.5142, 0.1124, 0.3232], ["O", 0.0204, 0.3246, 0.557], ["Zr", 0.823, 0.4003, 0.5784], ["Zr", 0.4338, 0.7067, 0.0751], ["O", 0.3594, 0.0917, 0.9339], ["O", 0.3434, 0.843, 0.9199], ["N", 0.2953, 0.0009, 0.4178], ["O", 0.9834, 0.1625, 0.237], ["O", 0.2461, 0.0964, 0.6793], ["Zr", 0.9212, 0.5475, 0.8421], ["O", 0.837, 0.2726, 0.4298], ["O", 0.8325, 0.2433, 0.0211], ["Zr", 0.4469, 0.3759, 0.5878], ["Zr", 0.9618, 0.2288, 0.8793], ["O", 0.3504, 0.5035, 0.1569], ["O", 0.1473, 0.3614, 0.1842], ["O", 0.9089, 0.44, 0.2363], ["O", 0.0982, 0.8728, 0.955], ["N", 0.429, 0.9132, 0.1355], ["O", 0.1362, 0.5294, 0.8274], ["O", 0.2664, 0.4506, 0.606], ["O", 0.4543, 0.866, 0.5444], ["O", 0.7131, 0.145, 0.2319], ["Zr", 0.2755, 0.5492, 0.3278], ["O", 0.534, 0.7648, 0.7357], ["Ti", 0.5722, 0.0031, 0.1876], ["Ti", 0.4079, 0.7015, 0.6209], ["O", 0.8073, 0.0076, 0.4036], ["Zr", 0.1513, 0.5067, 0.0443], ["N", 0.6982, 0.0784, 0.5864], ["Zr", 0.8043, 0.4127, 0.0829], ["O", 0.3559, 0.6659, 0.4579], ["O", 0.6026, 0.6629, 0.1703], ["O", 0.8673, 0.3653, 0.7695], ["Zr", 0.8777, 0.6953, 0.5884], ["O", 0.7021, 0.9166, 0.8203], ["O", 0.2621, 0.6486, 0.998], ["Zr", 0.101, 0.0254, 0.3182], ["O", 0.1146, 0.6205, 0.2065], ["O", 0.2796, 0.3476, 0.9665], ["O", 0.4871, 0.0095, 0.725], ["O", 0.3885, 0.2599, 0.1638], ["O", 0.8594, 0.8912, 0.6532], ["O", 0.9886, 0.4098, 0.9748], ["O", 0.174, 0.8829, 0.1933], ["Ti", 0.3731, 0.0356, 0.5788], ["O", 0.6312, 0.3821, 0.1233], ["O", 0.3503, 0.7082, 0.2413], ["Zr", 0.8923, 0.8968, 0.8525], ["O", 0.9101, 0.0548, 0.9413], ["O", 0.025, 0.642, 0.9873], ["Zr", 0.6761, 0.1721, 0.4224], ["O", 0.3764, 0.3894, 0.3995], ["O", 0.9488, 0.93, 0.224], ["Zr", 0.01, 0.3188, 0.3529], ["O", 0.1658, 0.2134, 0.4121]]}, "run_times": ["r²SCAN and HSE06 on the channel's crystal in our DFT code (8 atoms): 8 s on 16 vCPUs (Intel Xeon).", "melt, quench and vibrations of the glass with PET-MAD, 6 runs (99 atoms): 1,753 to 3,005 s each on 4 vCPUs (AMD EPYC).", "r²SCAN relaxation of the glass in our DFT code, 6 runs (99 atoms): 328 to 1,678 s each on 16 vCPUs (Intel Xeon).", "levels of the glass in our DFT code, once with HSE06 and twice with dielectric-dependent PBE0, 6 runs (99 atoms): 212 to 726 s each on 16 vCPUs (AMD EPYC, Intel Xeon).", "melt and quench of the insulator on the channel with PET-MAD, 10 runs (275 atoms): 1,166 to 2,054 s each on 16 vCPUs (AMD EPYC, Intel Xeon).", "r²SCAN relaxation of the stack in our DFT code, 10 runs (371 atoms): 227 to 469 s each on 16 vCPUs (AMD EPYC, Intel Xeon)."]}